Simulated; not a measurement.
{"formula": "Tl4Sn5S12", "space_group": "P-1", "property": "spin–orbit splittings at the band edges", "method": {"name": "r²SCAN with spin–orbit coupling", "program": "dft", "known_error": "In our tests on 11 semiconductors with no atom heavier than tellurium, r²SCAN's split-off energies were typically 5% under the measured ones (in Carrier and Wei, arXiv:cond-mat/0403409), while its gaps are usually too narrow, and its spin splittings have had only one test against measurement (Sakano et al., arXiv:1205.3005)."}, "notes": ["The bands, and so the gap, were made self-consistent with spin–orbit coupling, with no atom moved.", "The crystal has an inversion, which with time reversal keeps every level twofold, so no band's spins are split.", "Coordinates of k are in the reciprocal axes of the conventional cell.", "The remaining notes are on the crystal's structure and ground state.", "The gap in r²SCAN+rVV10 is typically 20 to 30% too narrow, by our tests."], "values": {"r²SCAN_gap_without_the_coupling_eV": 1.55, "r²SCAN_gap_with_the_coupling_eV": 1.54, "valence_top_at": "Γ", "conduction_bottom_at": "near k = (0, 0.31, −0.42)", "valence_spin_splitting_meV": 0, "valence_spin_splitting_coefficient_α_eV_Å": 0, "conduction_spin_splitting_meV": 0, "conduction_spin_splitting_coefficient_α_eV_Å": 0}, "measured": ["Measured: band gap 1.51 eV."], "structure": {"cell": {"a": 7.348, "b": 9.588, "c": 17.067, "alpha": 104.84, "beta": 89.98, "gamma": 112.2}, "sites": [["Tl", "2i", 0.0861, 0.364, 0.3891], ["Tl", "2i", 0.1241, 0.0174, 0.8525], ["Tl", "2i", 0.1906, 0.7286, 0.2946], ["Tl", "2i", 0.3909, 0.0239, 0.1472], ["Sn", "2i", 0.172, 0.069, 0.5859], ["Sn", "2i", 0.1895, 0.63, 0.9465], ["Sn", "2i", 0.3133, 0.3786, 0.0589], ["Sn", "2i", 0.3872, 0.5345, 0.7281], ["Sn", "2i", 0.4805, 0.1764, 0.4069], ["S", "2i", 0.0269, 0.8177, 0.4772], ["S", "2i", 0.0339, 0.827, 0.984], ["S", "2i", 0.1638, 0.5895, 0.0933], ["S", "2i", 0.1646, 0.0594, 0.3294], ["S", "2i", 0.1939, 0.6685, 0.8016], ["S", "2i", 0.2316, 0.2634, 0.7244], ["S", "2i", 0.2826, 0.3435, 0.2038], ["S", "2i", 0.3113, 0.9342, 0.6724], ["S", "2i", 0.3291, 0.4158, 0.9123], ["S", "2i", 0.3815, 0.5459, 0.5886], ["S", "2i", 0.4582, 0.173, 0.0094], ["S", "2i", 0.4892, 0.7952, 0.4503]], "relaxed_in": "r²SCAN+rVV10", "starting_structure": "a measured one from the Crystallography Open Database"}, "ground_state": {"method": "r²SCAN+rVV10", "program": "dft", "energy_above_hull_meV_per_atom": 15, "magnetic_order": "none"}, "notes_on_the_results": {"notes": ["Without the coupling, neither edge is a threefold level that lies clear of the other bands, so no split-off energy is given."]}, "run_times": {"this_property": ["r²SCAN single point, 2 runs (42 atoms): 11 s (12 k-points) and 14 s (40 k-points) on 16 vCPUs (AMD EPYC).", "r²SCAN single point with band energies, 3 runs (42 atoms, 12 k-points): from 27 s (bands at 30 k-points) to 34 s (bands at 56 k-points) on 16 vCPUs (AMD EPYC), summing to 91 s.", "r²SCAN+SOC single point with band energies (42 atoms, 12 k-points, with a search for the band edges over many further k-points): 79 s on 16 vCPUs (Intel Xeon).", "Together these used 52 vCPU-minutes."]}}